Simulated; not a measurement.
{"formula": "RhIr", "space_group": "R-3m", "property": "relaxed structure and formation energy", "method": {"name": "r²SCAN", "program": "our DFT code", "known_error": "On alloys and other crystals with few anions or none in our tests, it missed measured formation enthalpies by 0.05 eV per atom and volumes by 1.5% on average. Its competing phases and elements may have used one too. Put on one zero, their energies agreed within 0.13 meV per atom in nine of ten, but about one magnetic run in fifty ended in another state."}, "notes": ["A learned potential took the relaxation's first steps, and DFT finished it. No distortion of lower symmetry was looked for, except any that an order of spins or orbitals brings, so the crystal may be unstable against one.", "The values with spin–orbit coupling rest on a further run, with no atom moved. All the others leave it out. In our tests on six compounds, our DFT code and VASP differed by 0.01 eV per atom on average in the coupling's effect on the formation energy.", "The hull is built from a list of measured and predicted phases of these elements, in the same method. Most of those were relaxed by a learned potential and then loosely by DFT, which in a few left the potential's cell as it was.", "In our tests the cohesive energies of 22 transition metals missed by 0.4 eV per atom on average, and a compound carries its elements' errors in proportion.", "The states at the Fermi level are averaged over about 0.1 eV.", "The formation energy is relative to fcc Rh and fcc Ir.", "The relaxed crystal is itself among the listed phases, one from the Materials Project."], "structure": {"cell": {"a": 2.702, "c": 13.234}, "sites": [["Rh", "3a", 0, 0, 0], ["Ir", "3b", 0, 0, 0.5]], "relaxed_in": "r²SCAN", "before_relaxation": {"source": "a calculated one from the Materials Project", "space_group": "R-3m", "cell": {"a": 2.709, "c": 13.254}, "sites": [["Rh", "3a", 0, 0, 0], ["Ir", "3b", 0, 0, 0.5]]}}, "values": {"formation_energy_eV_per_atom": -0.025, "energy_above_hull_meV_per_atom": 2, "cohesive_energy_eV_per_atom": 6.31, "band_gap_eV": 0.0, "states_at_fermi_level_per_eV_per_atom": 1.06, "unenhanced_sommerfeld_coefficient_mJ_per_K2_per_mol_of_atoms": 2.51, "density_g_per_cm3": 17.56, "volume_Å3_per_atom": 13.95, "magnetic_order": "none", "formation_energy_with_spin_orbit_eV_per_atom": -0.035, "band_gap_with_spin_orbit_eV": 0.0, "states_at_fermi_level_with_spin_orbit_per_eV_per_atom": 1.08, "dimensions_of_bonding": 3, "is_polar": false, "nearest_neighbours_Å": {"Rh–Ir": 2.7}, "neighbours": {"Rh": "6 Ir at 2.70 Å and 6 Rh at 2.70 Å [cuboctahedron]", "Ir": "6 Rh at 2.70 Å and 6 Ir at 2.70 Å [cuboctahedron]"}, "lowest_mixture_of_other_formulas": [{"formula": "Rh4Ir5", "space_group": "I4/mmm", "share_of_atoms": 0.75, "formation_energy_eV_per_atom": -0.028, "structure_is_from": "OQMD"}, {"formula": "Rh2Ir", "space_group": "Immm", "share_of_atoms": 0.25, "formation_energy_eV_per_atom": -0.025, "structure_is_from": "Alexandria"}], "energy_above_that_mixture_meV_per_atom": 2}, "notes_on_the_results": {"notes": ["Learned potentials relaxed some other structures of this formula and put them higher, and DFT didn't calculate them. The nearest is in space group P-6m2, and is estimated to lie about 60 meV per atom higher.", "No lower state came from starting with parallel or opposed spins."]}, "run_times": {"relaxation_and_ground_state": ["Our DFT code, r²SCAN single point, 10 runs: from 4 s (2 atoms, 2,048 k-points, spin-polarised, light settings) to 17 s (4 atoms, 1,024 k-points, spin-polarised, light settings) on 4 vCPUs, summing to 80 s.", "Our DFT code, r²SCAN single point, 3 runs (4 atoms, 1,024 k-points, spin-polarised, light settings): 5 to 9 s each on 16 vCPUs (AMD EPYC), summing to 20 s.", "Our DFT code, r²SCAN relaxation, 2 runs (2 atoms, 5 steps): 5 s (2,916 k-points) and 13 s (6,912 k-points) on 4 vCPUs (AMD EPYC 9R45).", "Our DFT code, r²SCAN single point with band energies (2 atoms, 1,728 k-points, bands at 663 k-points): 8 s on 4 vCPUs (Intel Xeon 6975P-C).", "Our DFT code, r²SCAN single point with density of states (2 atoms, 5,324 k-points): 11 s on 4 vCPUs (Intel Xeon 6975P-C).", "Our DFT code, r²SCAN+SOC single point with density of states (2 atoms, 5,324 k-points): 10 s on 16 vCPUs (AMD EPYC).", "Together these used 16 vCPU-minutes."]}}